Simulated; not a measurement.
{"formula": "ZrO2", "space_group": "Fm-3m", "property": "the optical frequencies, with the atoms that move in each", "method": {"name": "lattice dynamics at Γ, starting from the crystal as relaxed in r²SCAN", "program": "our DFT code", "run_in": "r²SCAN", "as_run": ["Our DFT code calculated the vibrations at Γ by perturbation theory in r²SCAN, for the relaxed crystal."], "in_general": "The harmonic frequencies at the zone centre of the primitive cell are calculated in the ground state's own method and magnetic order, for a metal or an insulator. They leave out the longitudinal shift, anharmonicity and the rest of the zone, so they can't show that a crystal is stable. Against 15 or more crystals' measurements, r²SCAN's and HSE06's highest frequency was typically 2 or 3% off, more if soft. Our DFT code gives the force constants, or VASP the forces on displaced atoms, from which our own scripts take them. The scripts impose the crystal's symmetry and the acoustic sum rule, and find the modes.", "caveats": ["Pure ZrO₂ is cubic only when very hot. Cubic crystals measured at room temperature usually hold Y or Ca, with O vacancies. This is the pure oxide."]}, "notes": ["Our DFT code calculated the vibrations at Γ by perturbation theory in r²SCAN, for the relaxed crystal."], "structure": {"cell": {"a": 5.089}, "sites": [["Zr", "4a", 0, 0, 0], ["O", "8c", 0.25, 0.25, 0.25]], "relaxed_in": "r²SCAN", "starting_structure": "a measured one from the Crystallography Open Database"}, "values": {"lowest_optical_vibration_at_Γ_in_cm⁻¹": 243, "highest_vibration_at_Γ_without_the_longitudinal_shift_in_cm⁻¹": 574}, "notes_on_the_results": {"notes": ["Optical vibrations at Γ in cm⁻¹, each with the element that has the largest share of its kinetic energy: 243 (×3, 74% O), 574 (×3, 100% O). In a polar crystal these are the transverse frequencies.", "Each element's frequency in cm⁻¹, if one of its atoms moved in every primitive cell, all in step, with the other atoms held, as a root mean square over sites and directions: Zr 124 and O 432. That leaves out the forces between an atom and its own copies, the nearest 3.6 Å away, so an atom that moved alone could be far faster. The root mean square of all the frequencies at Γ, with the three acoustic ones as zero, is 360 cm⁻¹."]}, "run_times": {"this_calculation": ["Our DFT code, r²SCAN DFPT Γ-point phonons with their ground state (3 atoms, 7×7×7 k-mesh): 7 s on 4 vCPUs (Intel Xeon)."]}}